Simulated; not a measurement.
{"material": "Re(0001) on W₂C(101) (ζ-Fe₂N structure)", "family": "metal films on conducting carbides and nitrides", "design": {"metal": "Re(0001)", "substrate": "W2C(101)"}, "interface": "Re(0001) on W₂C(101) (ζ-Fe₂N structure)", "metal_structure": "hcp", "model": "A clean film on a clean face, at 0 K. It is strained to a common cell with at least six of its atoms to a layer, and never to a smaller one or a multiple of that, even where the two lattices match, so it usually meets the face at many different sites. The work of adhesion is the work to part them, or twice the metal's surface energy if that is less. The contact angle follows from it by the Young–Dupré equation.", "method": "r²SCAN+rVV10 with PAW at 450 eV, in the DFT code. The learned potential PET-MAD searched for the face's reconstruction and the film's placing, and DFT relaxed the lowest that it found, with the ceramic's lower half held and the film's outer layers rigid. There is no dipole correction. Each material's crystal and surface energy, and an insulator's band edges, were calculated once beforehand, and aren't among this design's timed runs.", "check_against_measurements": {"summary": "The work of adhesion was compared with published wetting, mostly read at second hand (Samsonov 1980, Xiao 1996, Nicholas 1998, Frage 2002, and others). Nearly all is of liquid drops, whose works were divided by 0.78, the median ratio of the liquids' measured tensions to the calculated surface energies. Only six pairs on these crystals were scored, too few for a verdict. Changes between Ag, Cu, Co and Ni on TiN were 0.89 J/m² off, against 1.68 for predicting none. The one change of substrate was 2.7 J/m² off, against a single doubtful angle for Co on ZrN, so the least change is supported only for a change of metal. On TiN and TiC, Ag, Cu, Co and Sn came out 0.5 to 1.2 J/m² too high. Pairs that reacted in the laboratory or were disputed were left out, though some are allowed here, such as Co on TiC. The angle was not scored, and the height is unchecked. Those six are all on the rock salt structure. Two that were found later, Cu on Mo₂C and Ag on Ti₂SnC, were missed by 0.1 and 0.2 J/m². The second was calculated to wet fully, so its value is just twice silver's surface energy. The other structures are unchecked, as are films of Sb, Bi and compounds.", "properties": {"work of adhesion": {"bar": "missed, with an error in a change of 1.30 J/m² where at most 0.45 was allowed, on 4 independent changes where 8 were needed", "least_change_taken_as_resolved": "1.5 J/m²"}}}, "known_limit": "The work to part is the strained film's, while the metal's surface energy is the unstrained one. The contact angle, the cap on the work of adhesion and any interface energy therefore mix the two, and may be biased where the strain changes the film's area by over 5%, as it does in this cell. The size of that bias wasn't calculated.", "work_of_adhesion_J_per_m2": 4.66, "work_to_part_J_per_m2": 4.66, "work_to_part_before_sides_relax_J_per_m2": 6.82, "work_to_part_by_PET_MAD_J_per_m2": 4.26, "given_back_as_sides_relax_J_per_m2": {"film": 1.26, "ceramic": 0.9}, "contact_angle_degrees": 63, "metal_surface_energy_J_per_m2": 3.21, "ceramic_surface_energy_mean_of_both_faces_J_per_m2": 3.32, "first_layer_above_highest_ceramic_atom_angstrom": 1.67, "first_layer_to_nearest_ceramic_atom": {"Re–W": {"least_angstrom": 2.53, "mean_angstrom": 2.69, "film_atoms": 14, "film_atoms_near_the_least": 13, "near_means_within_angstrom": 0.35}, "Re–C": {"least_angstrom": 2.08, "mean_angstrom": 2.8, "film_atoms": 14, "film_atoms_near_the_least": 7, "near_means_within_angstrom": 0.35}}, "in_the_top_angstrom_of_a_cell_of_the_bare_face": "2 C and 4 W", "area_angstrom2": 85.1, "film_principal_strains": [-0.037, -0.0384], "angle_as_laid_between_film_shortest_in_plane_bond_and_face_shortest_repeat_degrees": 10.9, "k_mesh": [4, 2, 1], "crystals": ["W₂C is indexed in Pbcn, with a = 4.710 Å, b = 6.064 Å, c = 5.195 Å, as DFT relaxed it. It started from the Materials Project's entry mp-2034, which PET-MAD relaxed first."], "structure_relaxed_by_PET_MAD": {"cell_angstrom": [[-7.013, 0.0, 0.0], [0.0, -12.129, 0.0], [0.0, 0.0, 29.098]], "elements": ["W", "W", "W", "W", "C", "C", "C", "C", "W", "W", "W", "W", "W", "W", "W", "W", "C", "C", "C", "C", "W", "W", "W", "W", "W", "W", "W", "W", "C", "C", "C", "C", "W", "W", "W", "W", "W", "W", "W", "W", "C", "C", "C", "C", "W", "W", "W", "W", "W", "W", "W", "W", "C", "C", "C", "C", "W", "W", "W", "W", "W", "W", "W", "W", "C", "C", "C", "C", "W", "W", "W", "W", "Re", "Re", "Re", "Re", "Re", "Re", "Re", "Re", "Re", "Re", "Re", "Re", "Re", "Re", "Re", "Re", "Re", "Re", "Re", "Re", "Re", "Re", "Re", "Re", "Re", "Re", "Re", "Re", "Re", "Re", "Re", "Re", "Re", "Re", "Re", "Re", "Re", "Re", "Re", "Re", "Re", "Re", "Re", "Re", "Re", "Re", "Re", "Re", "Re", "Re", "Re", "Re", "Re", "Re", "Re", "Re"], "positions_angstrom": [[-6.372, -3.797, 5.741], [-6.372, -9.861, 5.741], [-6.339, -0.765, 5.764], [-6.339, -6.83, 5.764], [-1.356, -0.767, 5.712], [-1.356, -6.831, 5.712], [-4.879, -2.286, 5.5], [-4.879, -8.351, 5.5], [-3.344, -0.906, 6.175], [-3.344, -6.97, 6.175], [-3.362, -3.673, 6.168], [-3.362, -9.738, 6.168], [-1.201, -2.298, 7.194], [-1.201, -8.362, 7.194], [-1.197, -5.322, 7.227], [-1.197, -11.386, 7.227], [-3.292, -5.315, 7.456], [-3.292, -11.38, 7.456], [-1.377, -3.821, 5.686], [-1.377, -9.886, 5.686], [-5.376, -5.303, 7.699], [-5.376, -11.367, 7.699], [-5.358, -2.315, 7.8], [-5.358, -8.379, 7.8], [-3.115, -3.803, 8.934], [-3.115, -9.867, 8.934], [-3.112, -0.756, 8.939], [-3.112, -6.82, 8.939], [-1.658, -2.296, 9.224], [-1.658, -8.361, 9.224], [-5.175, -0.734, 9.216], [-5.175, -6.798, 9.216], [-0.227, -0.745, 9.477], [-0.227, -6.809, 9.477], [-0.185, -3.777, 9.523], [-0.185, -9.842, 9.523], [-5.014, -2.321, 10.618], [-5.033, -8.365, 10.654], [-4.978, -5.339, 10.744], [-5.005, -11.386, 10.725], [-0.09, -5.334, 10.933], [-0.097, -11.393, 10.96], [-3.579, -3.789, 11.057], [-3.584, -9.841, 11.029], [-2.199, -5.327, 11.286], [-2.191, -11.39, 11.273], [-2.118, -2.292, 11.307], [-2.125, -8.336, 11.296], [-7.004, -3.778, 12.324], [-6.996, -9.823, 12.378], [-6.973, -0.743, 12.462], [-6.97, -6.831, 12.402], [-2.017, -0.777, 12.826], [-2.019, -6.819, 12.809], [-5.493, -2.331, 12.587], [-5.497, -8.341, 12.684], [-4.101, -0.797, 12.997], [-4.111, -6.763, 12.997], [-3.959, -3.822, 13.214], [-4.065, -9.837, 13.094], [-1.872, -2.285, 14.339], [-1.949, -8.364, 14.262], [-1.807, -5.348, 14.284], [-1.934, -11.282, 14.191], [-0.458, -3.823, 14.418], [-0.442, -9.784, 14.438], [-3.821, -5.202, 15.017], [-4.049, -11.394, 14.492], [-5.932, -5.319, 14.473], [-6.147, -11.435, 14.642], [-6.012, -2.354, 14.543], [-6.075, -8.183, 14.676], [-7.589, -6.84, 16.476], [-5.008, -6.146, 16.721], [-9.622, -5.155, 16.902], [-7.833, -9.612, 16.489], [-5.478, -8.675, 17.092], [-9.975, -7.812, 16.814], [-8.584, -12.12, 16.738], [-5.83, -11.329, 17.173], [-10.588, -10.253, 16.207], [-9.276, -14.598, 17.042], [-6.649, -13.726, 16.844], [-4.024, -12.956, 15.872], [-7.217, -16.281, 16.562], [-4.54, -15.605, 16.343], [-8.423, -8.012, 18.898], [-5.97, -7.106, 19.119], [-10.475, -6.307, 19.115], [-8.957, -10.606, 18.821], [-6.502, -9.751, 19.198], [-3.905, -8.897, 19.143], [-9.445, -13.182, 19.175], [-6.979, -12.38, 19.207], [-4.365, -11.462, 19.211], [-10.003, -15.842, 19.189], [-7.437, -14.972, 19.093], [-4.888, -14.031, 18.732], [-7.948, -5.413, 18.998], [-5.458, -16.641, 18.783], [-7.452, -6.86, 21.373], [-4.947, -5.994, 21.373], [-9.455, -5.128, 21.373], [-7.952, -9.46, 21.373], [-5.448, -8.593, 21.373], [-9.956, -7.727, 21.373], [-8.453, -12.058, 21.373], [-5.949, -11.192, 21.373], [-10.457, -10.326, 21.373], [-8.954, -14.658, 21.373], [-6.45, -13.791, 21.373], [-3.945, -12.925, 21.373], [-6.951, -16.39, 21.373], [-4.446, -15.524, 21.373], [-8.453, -8.015, 23.598], [-5.949, -7.149, 23.598], [-10.457, -6.283, 23.598], [-8.954, -10.615, 23.598], [-6.45, -9.748, 23.598], [-3.945, -8.882, 23.598], [-9.455, -13.214, 23.598], [-6.951, -12.347, 23.598], [-4.446, -11.481, 23.598], [-9.956, -15.813, 23.598], [-7.452, -14.946, 23.598], [-4.947, -14.08, 23.598], [-7.952, -5.416, 23.598], [-5.448, -16.679, 23.598]]}, "structure_relaxed_by_DFT": {"cell_angstrom": [[-7.013, 0.0, 0.0], [0.0, -12.129, 0.0], [0.0, 0.0, 29.098]], "elements": ["W", "W", "W", "W", "C", "C", "C", "C", "W", "W", "W", "W", "W", "W", "W", "W", "C", "C", "C", "C", "W", "W", "W", "W", "W", "W", "W", "W", "C", "C", "C", "C", "W", "W", "W", "W", "W", "W", "W", "W", "C", "C", "C", "C", "W", "W", "W", "W", "W", "W", "W", "W", "C", "C", "C", "C", "W", "W", "W", "W", "W", "W", "W", "W", "C", "C", "C", "C", "W", "W", "W", "W", "Re", "Re", "Re", "Re", "Re", "Re", "Re", "Re", "Re", "Re", "Re", "Re", "Re", "Re", "Re", "Re", "Re", "Re", "Re", "Re", "Re", "Re", "Re", "Re", "Re", "Re", "Re", "Re", "Re", "Re", "Re", "Re", "Re", "Re", "Re", "Re", "Re", "Re", "Re", "Re", "Re", "Re", "Re", "Re", "Re", "Re", "Re", "Re", "Re", "Re", "Re", "Re", "Re", "Re", "Re", "Re"], "positions_angstrom": [[-6.372, -3.797, 5.741], [-6.372, -9.861, 5.741], [-6.339, -0.765, 5.764], [-6.339, -6.83, 5.764], [-1.356, -0.767, 5.712], [-1.356, -6.831, 5.712], [-4.879, -2.286, 5.5], [-4.879, -8.351, 5.5], [-3.344, -0.906, 6.175], [-3.344, -6.97, 6.175], [-3.362, -3.673, 6.168], [-3.362, -9.738, 6.168], [-1.201, -2.298, 7.194], [-1.201, -8.362, 7.194], [-1.197, -5.322, 7.227], [-1.197, -11.386, 7.227], [-3.292, -5.315, 7.456], [-3.292, -11.38, 7.456], [-1.377, -3.821, 5.686], [-1.377, -9.886, 5.686], [-5.376, -5.303, 7.699], [-5.376, -11.367, 7.699], [-5.358, -2.315, 7.8], [-5.358, -8.379, 7.8], [-3.115, -3.803, 8.934], [-3.115, -9.867, 8.934], [-3.112, -0.756, 8.939], [-3.112, -6.82, 8.939], [-1.658, -2.296, 9.224], [-1.658, -8.361, 9.224], [-5.175, -0.734, 9.216], [-5.175, -6.798, 9.216], [-0.227, -0.745, 9.477], [-0.227, -6.809, 9.477], [-0.185, -3.777, 9.523], [-0.185, -9.842, 9.523], [-5.014, -2.322, 10.62], [-5.017, -8.368, 10.654], [-4.988, -5.344, 10.743], [-5.003, -11.396, 10.737], [-0.084, -5.329, 10.927], [-0.088, -11.386, 10.947], [-3.572, -3.788, 11.039], [-3.575, -9.848, 11.023], [-2.183, -5.32, 11.274], [-2.177, -11.395, 11.273], [-2.114, -2.269, 11.29], [-2.131, -8.324, 11.282], [-7.004, -3.762, 12.321], [-6.989, -9.802, 12.365], [-6.959, -0.746, 12.434], [-6.967, -6.818, 12.398], [-1.987, -0.771, 12.812], [-2.008, -6.803, 12.779], [-5.497, -2.323, 12.581], [-5.487, -8.333, 12.667], [-4.067, -0.786, 12.965], [-4.104, -6.737, 12.948], [-3.95, -3.764, 13.138], [-4.042, -9.814, 13.076], [-1.871, -2.273, 14.338], [-1.939, -8.378, 14.218], [-1.802, -5.313, 14.236], [-1.881, -11.27, 14.156], [-0.445, -3.785, 14.4], [-0.406, -9.784, 14.416], [-3.812, -5.181, 14.984], [-4.004, -11.414, 14.479], [-5.926, -5.312, 14.454], [-6.101, -11.474, 14.594], [-5.989, -2.289, 14.547], [-6.099, -8.158, 14.647], [-7.56, -6.816, 16.403], [-4.997, -6.109, 16.758], [-9.604, -5.186, 16.896], [-7.784, -9.586, 16.463], [-5.448, -8.646, 17.075], [-9.895, -7.845, 16.898], [-8.544, -12.082, 16.781], [-5.816, -11.277, 17.128], [-10.546, -10.201, 16.106], [-9.246, -14.595, 16.996], [-6.549, -13.718, 16.916], [-4.06, -12.923, 15.926], [-7.201, -16.252, 16.53], [-4.439, -15.624, 16.251], [-8.412, -7.99, 18.904], [-5.96, -7.089, 19.079], [-10.47, -6.326, 19.119], [-8.967, -10.596, 18.843], [-6.537, -9.735, 19.15], [-3.92, -8.922, 19.11], [-9.473, -13.179, 19.115], [-7.002, -12.365, 19.159], [-4.407, -11.467, 19.17], [-10.02, -15.839, 19.091], [-7.468, -14.984, 19.067], [-4.904, -14.041, 18.916], [-7.958, -5.406, 18.967], [-5.453, -16.639, 18.753], [-7.469, -6.858, 21.368], [-4.965, -5.991, 21.368], [-9.473, -5.125, 21.368], [-7.97, -9.457, 21.368], [-5.466, -8.59, 21.368], [-9.974, -7.724, 21.368], [-8.471, -12.056, 21.368], [-5.966, -11.189, 21.368], [-10.475, -10.323, 21.368], [-8.972, -14.655, 21.368], [-6.467, -13.788, 21.368], [-3.963, -12.922, 21.368], [-6.968, -16.387, 21.368], [-4.464, -15.521, 21.368], [-8.471, -8.013, 23.593], [-5.966, -7.146, 23.593], [-10.474, -6.28, 23.593], [-8.972, -10.612, 23.593], [-6.467, -9.745, 23.593], [-3.963, -8.879, 23.593], [-9.473, -13.211, 23.593], [-6.968, -12.344, 23.593], [-4.464, -11.478, 23.593], [-9.974, -15.81, 23.593], [-7.469, -14.943, 23.593], [-4.965, -14.077, 23.593], [-7.97, -5.414, 23.593], [-5.466, -16.676, 23.593]]}, "run_times": ["search of a film's placings with PET-MAD (128 atoms): 100 s on 16 vCPUs (Intel Xeon).", "r²SCAN+rVV10 relaxation of a slab, 5 runs (56 to 128 atoms): 76 to 1,280 s each on 16 vCPUs (AMD EPYC, Intel Xeon)."]}